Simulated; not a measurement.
{"formula": "V4MoSn", "space_group": "Cmmm", "property": "Bader charges", "method": {"name": "r²SCAN, with Bader's analysis of the density", "program": "our DFT code", "known_error": "In our tests on over 100 crystals, our DFT code's and VASP's mean charges of an element differed by 0.01 e in the median, and by about 0.3 e at most, in perchlorates, where our DFT code's match a calculation with all the electrons."}, "notes": ["Sites are numbered by element in the order of the structure's list, and are given only where an element's atoms differ by 0.05 e or more.", "A Bader charge is not an oxidation state: in a salt it's usually smaller, and in an alloy it also counts how the atoms share the space.", "Our own script averages the atoms' charges, and gives any maximum of the density on a bond between two like atoms of a non-metal or metalloid to those atoms.", "Electrons between the atoms, as in an electride, count as an atom's unless the density has a maximum there.", "The values leave out spin–orbit coupling.", "The remaining notes are on the crystal's structure and ground state.", "r²SCAN can give a metal moments that are too large, or that the real one lacks, and can choose the wrong order."], "structure": {"cell": {"a": 4.363, "b": 9.298, "c": 4.416}, "sites": [["V", "4i", 0, 0.3253, 0], ["V", "4j", 0, 0.1793, 0.5], ["Mo", "2a", 0, 0, 0], ["Sn", "2c", 0.5, 0, 0.5]], "relaxed_in": "r²SCAN", "starting_structure": "a calculated one from the Alexandria database"}, "values": {"mean_charges_e": {"V": 0.36, "Mo": -0.64, "Sn": -0.81}, "charges_of_unlike_sites_e": {"V1": 0.42, "V2": 0.3}, "mean_basin_volumes_Å3": {"V": 12.4, "Mo": 19.4, "Sn": 20.6}}, "ground_state": {"method": "r²SCAN", "program": "our DFT code", "energy_above_hull_meV_per_atom": 94, "magnetic_order": "antiferromagnetic"}, "run_times": {"this_property": ["Our DFT code, r²SCAN single point with Bader charges (12 atoms, 576 k-points, spin-polarised): 1.9 min on 16 vCPUs (Intel Xeon)."]}}